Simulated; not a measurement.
{"formula": "Y6CuAg5", "space_group": "Immm", "property": "electric field gradients and quadrupole couplings", "method": {"name": "r²SCAN", "program": "dft", "known_error": "In our tests on 74 crystals, 83 quadrupole couplings of various elements lay typically 10% from the measured ones, and within 25% four times in five, though small ones can be far off."}, "caution": "Some of these results are doubtful; see the notes after them.", "values": {"sites": null}, "structure": {"cell": {"a": 5.095, "b": 7.197, "c": 15.271}, "sites": [["Y", "4g", 0, 0.2423, 0], ["Y", "8l", 0, 0.2539, 0.3365], ["Cu", "2b", 0, 0.5, 0.5], ["Ag", "2c", 0.5, 0.5, 0], ["Ag", "4i", 0, 0, 0.1701], ["Ag", "4j", 0.5, 0, 0.3328]], "relaxed_in": "r²SCAN", "starting_structure": "a calculated one from the Alexandria database"}, "ground_state": {"method": "r²SCAN", "program": "dft", "energy_above_hull_meV_per_atom": 8, "magnetic_order": "none"}, "notes_on_the_results": {"notes": ["The gradients are for atoms at rest. Vzz is the tensor's principal value of largest size, in 10²¹ V/m², and η its asymmetry. C_Q is the size of eQVzz/h, for ⁶³Cu, which has spin 3/2 and Q = −220 mb (Stone, IAEA, INDC(NDS)-0833, 2021). A site's number counts its element's sites in the structure's order. None is given as a value, since a gradient at Cu didn't settle.", "The gradient at Cu didn't settle, since its Vzz of about −0.31 changes by 0.15 on a coarser mesh of k-points.", "Vzz at other sites: Y1 −0.15 (with η = 0.88, so of unsure sign), Y2 +0.05, Ag1 +1.26, Ag2 +0.53 (with η = 0.95, so of unsure sign), Ag3 +0.24 (with η = 0.82, so of unsure sign). Vzz at Y, Ag2 and Ag3 is unsure, since it changes much with the k-points.", "At another element's site that isn't called unsure, a coarser mesh of k-points may change the gradient by up to a quarter, or by 0.04 × 10²¹ V/m² where it is small."]}, "run_times": {"this_property": ["r²SCAN single point with electric field gradients, 2 runs (12 atoms): 11 s (320 k-points) and 19 s (648 k-points) on 16 vCPUs (AMD EPYC)."]}}